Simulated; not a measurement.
{"formula": "HfSe3", "space_group": "P2_1/m", "property": "point defect", "of": {"defect": "S on Se's site", "site": ["Se", "2e", 0.7372, 0.25, 0.4469]}, "method": {"name": "r²SCAN+rVV10 supercell at one k-point, searched from several starting structures in PBEsol, corrected for its size, and set against HSE06's band edges", "program": "VASP 6.6.1, with our DFT code for the band edges and the permittivity, and pydefect 0.10.1 for the correction", "known_error": "This sort of defect wasn't checked systematically, but donors' levels deeper than 0.1 eV were 0.4 eV from measured ones on average, and anion vacancies' 0.6 eV; formation energies were 0.5 eV off for Schottky and Frenkel pairs, nearly all in halides, and a like calculation of neutral oxygen vacancies was 0.8 eV off."}, "notes": ["Charges from +2 to −2 were calculated, in a supercell of 48 atoms whose images lie 10.3 Å apart. There, at one mean-value k-point, away from Γ, VASP relaxed 15 defect structures with PBEsol, and then, with r²SCAN+rVV10, the best at each charge that the defect held. A relaxation stops, often at its first step in the second functional, once it is predicted to gain under 4 meV more in the first or 8 meV in the second, and that gain is counted. One that runs out of steps may have up to 50 meV left. The size correction (after Kumagai and Oba) uses a static permittivity of 6.7 to 16.5 by axis. Of three sites it is on the one that is lowest at a charge of 0, by 0.12 and 0.13 eV in PBEsol. Its other charges were started only there, and on another site its levels may differ.", "An electron that might trap itself beside it wasn't sought. Only the nearest neighbours are listed, so longer bonds may be left out.", "The remaining notes are on the crystal's structure and ground state.", "With spin–orbit coupling a gap in r²SCAN+rVV10 is usually too narrow, so it needn't be nearer the real one than the gap without."], "caution": "The crystal's structure or ground state is in some doubt; see the notes after the results.", "structure": {"cell": {"a": 5.404, "b": 3.726, "c": 9.464, "beta": 97.66}, "sites": [["Hf", "2e", 0.214, 0.25, 0.3435], ["Se", "2e", 0.047, 0.25, 0.8259], ["Se", "2e", 0.6117, 0.25, 0.8307], ["Se", "2e", 0.7372, 0.25, 0.4469]], "relaxed_in": "r²SCAN+rVV10", "starting_structure": "a calculated one from the Materials Project"}, "values": {"host_band_gap_eV": 0.94, "stable_charges": [0], "transition_levels": [], "formation_energy_with_fermi_level_at_valence_band_top_eV": {"0": 0.05}, "formation_energy_with_fermi_level_in_mid_gap_eV": 0.05, "growth_for_these_energies": {"favours_the_defect": "most", "chemical_potentials_from_elements_at_0_K_eV": {"S": -0.44, "Se": -0.05}, "in_equilibrium_with": ["solid HfSe₂S from OQMD"]}}, "ground_state": {"method": "r²SCAN+rVV10", "program": "our DFT code", "energy_above_hull_meV_per_atom": 0, "magnetic_order": "none"}, "notes_on_the_results": {"notes": ["Aligned by the mean electrostatic potential, HSE06's valence-band top lies 0.20 eV below r²SCAN+rVV10's, and its conduction-band bottom 0.22 eV above r²SCAN+rVV10's, whose gap is 0.52 eV with the supercell's settings. These values leave out spin–orbit coupling, which narrows the ground state's gap by 0.11 eV. Unless it is said below, a deep level stays put while those edges move, so its depth changes by that edge's shift.", "The defect is neutral at every Fermi level, with no level in the gap.", "At a charge of 0, it has 4 Hf at 2.60 to 2.85 Å, where Se had 4 Hf at 2.71 to 2.88 Å.", "The remaining notes are on the crystal's structure and ground state.", "At its size, the gap in r²SCAN+rVV10 is typically 20 to 40% too narrow, by our tests, and can be under half the real one."]}, "run_times": {"this_property": ["Our DFT code, r²SCAN single point, 2 runs (8 atoms): 7 s (48 k-points) and 14 s (210 k-points) on 4 vCPUs (AMD EPYC).", "Our DFT code, r²SCAN single point with band energies (8 atoms, 126 k-points, bands at 191 k-points): 7 s on 16 vCPUs (AMD EPYC).", "Our DFT code, r²SCAN single point with band energies, 3 runs (8 atoms): from 10 s (126 k-points, bands at 19 k-points) to 12 s (126 k-points, bands at 24 k-points) on 4 vCPUs (AMD EPYC), summing to 33 s.", "Our DFT code, HSE06 single point with band energies (8 atoms, 80 k-points, bands at 4 k-points): 2.0 min on 16 vCPUs (Intel Xeon).", "Our DFT code, r²SCAN DFPT Γ-point phonons, permittivity and Born charges with their ground state (8 atoms, 126 k-points, 840-point k-mesh for the density and further k-points of its own for the field's response): 11 min on 16 vCPUs (AMD EPYC).", "pydefect, finite-size charge corrections, 12 runs: 1 to 2 s each on 4 vCPUs (AMD EPYC), summing to 23 s.", "Its runs, timed or not, include those on the perfect crystal, and any on an element, but not those behind its hull of competing phases."]}}